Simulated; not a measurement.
{"formula": "Cs2LiTi3F12", "space_group": "R-3m", "property": "magnetic ground state among collinear orders", "method": {"name": "r²SCAN+U (U = 1.4 eV on Ti)", "program": "dft", "known_error": "On oxides and halides with a U in our tests, it told rightly whether a magnet has a net moment or is an antiferromagnet in 158 of 184, missed measured ordered moments by 0.3 μB on average, and gave an order to 10 of 11 that really have none. Its competing phases and elements may have used any of our builds. Put on one zero, their energies agreed within 0.13 meV per atom in nine of ten, but about one magnetic run in fifty ended in another state."}, "notes": ["The moments are spins alone, and a site's is that within a sphere whose radius is about 0.4 of its atom's shortest bond.", "In our tests on five chlorides and bromides, the gap in r²SCAN with a U was up to 1.5 eV too narrow. We have tested no fluoride, whose gap may be several eV too narrow.", "A U can give moments to a compound with one d electron that really has none, as it does the metal SrVO₃, and VO₂, whose ions really pair."], "caution": "Some of these results are doubtful; see the notes after them.", "values": {"magnetic_order": "ferromagnetic", "kind_of_order_is_decided_in_this_method": false, "net_moment_μB_per_formula_unit": 3.0, "magnetisation_T": 0.12, "site_moments_μB": {"Ti": 0.69}, "list_of_orders": [{"order": "spins opposed in none of the Ti–Ti pairs at 3.75 Å, all at 6.28 Å and none at 6.50 Å", "energy_meV_per_magnetic_atom": 0.0}, {"order": "parallel spins", "energy_meV_per_magnetic_atom": 0}, {"order": "spins opposed in 2/3 of the Ti–Ti pairs at 3.75 Å, 1/3 at 6.28 Å and 2/3 at 6.50 Å", "energy_meV_per_magnetic_atom": 1.3}, {"order": "spins opposed in 2/3 of the Ti–Ti pairs at 3.75 Å, 2/3 at 6.28 Å and 2/3 at 6.50 Å", "energy_meV_per_magnetic_atom": 1.3}]}, "structure": {"cell": {"a": 7.504, "c": 17.696}, "sites": [["Cs", "6c", 0, 0, 0.3699], ["Li", "3a", 0, 0, 0], ["Ti", "9d", 0.5, 0, 0.5], ["F", "18h", 0.1295, 0.8705, 0.9363], ["F", "18h", 0.1315, 0.8685, 0.1916]], "relaxed_in": "r²SCAN+U (U = 1.4 eV on Ti)", "starting_structure": "a calculated one from the Alexandria database"}, "ground_state": {"method": "r²SCAN+U", "program": "dft", "energy_above_hull_meV_per_atom": 0}, "notes_on_the_results": {"notes": ["By their coarse meshes of k-points, the list's energies can be several meV off.", "The magnetic order is undecided, since the lowest states are too close to rank with confidence. One of them has opposed spins and no net moment, and the values are for another.", "This is the lowest state found from seven collinear starts. The list's distances and energies, per Ti, are from rougher runs with fewer k-points, on the structure relaxed from parallel spins. With the full k-points, and relaxed only where that promised a gain, the best other state lies within 0.1 meV per Ti of it. In the rougher runs, an opposed order at +1.3 meV per Ti has a gap in r²SCAN+U that is 0.23 eV wider than parallel spins'. The list leaves out further states, from +1.3 up.", "The electrons with a U may settle in several states, and this is the lowest that a search found in this cell."]}}